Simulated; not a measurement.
{"formula": "Ba4GeSb", "space_group": "C2/c", "property": "plasma frequency and Fermi velocity", "method": {"name": "r²SCAN", "program": "The DFT code and BoltzTraP2 26.3.1", "known_error": "In our tests on 28 metals, its plasma frequencies missed the measured ones by 13% in the median and were mostly too high, most of all in the magnets Fe and FeSn, at 1.7 and 2.6 times the measured."}, "notes": ["BoltzTraP2 interpolated the bands from 788 irreducible k-points. The sums over the Fermi surface are at 300 K, without spin–orbit coupling. The plasma frequency is Drude's, unscreened. All electrons are taken to have one mean free path λ, which isn't calculated. Correlations that make electrons heavier are left out.", "These are the figures of the magnetic order that is given, and can change much with that order."], "caution": "The crystal's structure or ground state is in some doubt; see the notes after the results.", "values": {"plasma_frequency_eV": 1.53, "rms_fermi_velocity_1e5_m_per_s": 2.87, "resistivity_times_mean_free_path_1e-16_ohm_m2": 67.7, "lowest_plasma_frequency_eV": 0.89, "highest_plasma_frequency_eV": 2.23, "resistivity_times_mean_free_path_along_best_axis_1e-16_ohm_m2": 34.8, "resistivity_times_mean_free_path_along_worst_axis_1e-16_ohm_m2": 184, "spin_polarisation_of_current_percent": -33}, "structure": {"cell": {"a": 10.724, "b": 15.068, "c": 7.97, "beta": 123.88}, "sites": [["Ba", "8f", 0.1151, 0.1725, 0.0844], ["Ba", "8f", 0.2087, 0.4412, 0.2784], ["Ge", "4e", 0, 0.9993, 0.25], ["Sb", "4e", 0, 0.6355, 0.25]], "relaxed_in": "r²SCAN", "starting_structure": "a calculated one from the Alexandria database"}, "ground_state": {"method": "r²SCAN", "program": "dft", "energy_above_hull_meV_per_atom": 71, "magnetic_order": "ferromagnetic"}, "notes_on_the_results": {"notes": ["The plasma frequency is 2.23 eV at 8° from c, 1.10 at 8° from the normal to the bc plane and 0.89 along b, with a root mean square of 1.53.", "The resistivity times λ is 34.8 × 10⁻¹⁶ Ω m² at 13° from c, 98.1 at 13° from the normal to the bc plane and 184 along b, with a harmonic mean of 67.7.", "The mean plasma frequency is 0.89 eV for the majority spin and 1.24 eV for the minority spin, which add in squares. In these sums the two spins have 0.15 and 0.33 states per eV and atom, with root-mean-square velocities of 2.98 and 2.81 × 10⁵ m/s. With one relaxation time, the current's spin polarisation is 33%, in favour of the minority spin.", "The remaining notes are on the crystal's structure and ground state.", "DFT often gives a metal weak moments that the real one lacks, so this one's may not be real."]}, "run_times": {"this_property": ["r²SCAN single point with band energies, 7 runs (12 atoms, 192 k-points, spin-polarised): from 59 s to 2.4 min (both of those: bands at 320 k-points) on 16 vCPUs, summing to 12 min.", "BoltzTraP2, band interpolation and Boltzmann transport, 4 runs (12 atoms): from 3 s (11 bands, 48 irreducible k-points) to 5 s (12 bands, 788 irreducible k-points) on 4 vCPUs (Intel Xeon), summing to 14 s.", "Together these used 3.3 vCPU-hours."]}}